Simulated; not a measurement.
{"property": "capture of carriers at a defect's level", "host": "α-quartz SiO₂", "formula": "SiO2", "space_group": "P3_221", "defect": "Al on a site of Si next to S on a site of O", "symbol": "Al_Si–S_O", "level": "(+2/+1)", "method": "Every value is calculated by DFT, and not measured, in our plane-wave PAW DFT code. Each is under its method's name: the screened hybrid HSE06; DD-r²SCAN, which is r²SCAN with a share of 1/ε∞ = 0.417 of unscreened exact exchange; the middle-range hybrid HISS; or plain r²SCAN, whose gap is too narrow. The cell has 144 sites, on r²SCAN's lattice, with one mean-value k-point and smooth cutoffs centred on 510 eV (HSE06 and HISS) and 540 eV (DD-r²SCAN and r²SCAN). Each charge's start came from a search of many sites, shapes and spins in r²SCAN and HSE06, on an earlier build. HSE06 relaxed those starts. To find two states that a downhill path joins, one charge's structure is then given the other charge and relaxed. Each method relaxed both states at those spins, and followed each along the line through the minima, with closed shells kept unpolarised. Lower electronic states were searched for at both minima's structures, and not at the other points. The points take a looser SCF tolerance than the default, which moved a test's energy by under 0.2 meV. Where the carrier leaves its orbital on the defect, the difference of the two curves is extended as a straight line. Levels have Kumagai and Oba's correction (Phys. Rev. B 89, 195205), and count from that method's own band edges. The ions beyond the cell are added, as a second vibration that a point charge displaces, to the relaxation energies, Huang–Rhys factors, light, barriers and cross-sections. Cross-sections follow Alkauskas, Yan and Van de Walle (Phys. Rev. B 90, 075202), on each method's anharmonic curves. All take HSE06's electron–phonon coupling with the bands within 26 meV of the edge, uncorrected for the cell's charge, and a point charge's Sommerfeld factor at HSE06's harmonic mean mass. That analysis is by our own code. There is no spin–orbit coupling, dispersion term, vibrational entropy or narrowing of the gap by vibrations.", "lab_check": {"result": "This kind missed most of the marks that were set before it was compared with measurements. Only its levels passed. The figures are HSE06's, mostly for Si, Ge and GaN, and no gate oxide or silicon nitride was checked.", "levels": "Passed in HSE06 and DD-r²SCAN, and missed in the other two. 55 of 57 were found, and missed by 0.13 eV on average (10% of the gap), and by up to 0.67. DD-r²SCAN's missed by 0.13, HISS's by 0.18 and r²SCAN's by 0.28. Differences within a host missed by 0.14 eV, which is 90% of their mean size, though those over 0.2 eV had the right sign in 93% of pairs. The only three in oxides (Ga₂O₃ and ZnO) were all about 0.4 eV too shallow (34 to 71% of their depth). HSE06's gaps of GaN and AlN are 8% too narrow, and the other hybrids' 5 to 16% too wide. Oxides' gaps may be further off.", "relaxation_energies": "Missed. 20 were too large by 0.17 eV on average (53% of the measured mean), as an offset and not a factor, and the other hybrids' were larger still. In GaN about 0.07 eV of that comes from how the measured ones are defined. Changes within a host were good to 28%, and those over 0.1 eV had the right sign in 96% of pairs. Ten phonon energies were 37% too low, largely as they leave out the ions beyond the cell.", "light": "Missed. All 16 energies were too low, by 0.45 eV on average (17%; DD-r²SCAN's missed by 12% and HISS's by 11%) and by up to 1.3 in ZnO, though changes over 0.2 eV within a host all had the right sign. Ten widths in GaN were within 11% on average, but their order was unreliable.", "cross_sections": "Missed badly. 30 of 44 got a value. The 16 that release under three times their relaxation energy were off by a median factor of 10, and by up to 10⁵. The other 14 were off by a median factor of about 6,000, and by up to 10¹⁰ or more, nearly all too low, as were all 7 at attractive centres.", "barriers": "Missed. The cross-sections' own had a value for only 11, which missed by 0.02 eV on average, or as much as their size. Of the 16 classical barriers on the curves, 8 were under 0.1 eV, and the rest were 0.12 to 2.3 eV. So a high barrier or a small cross-section here doesn't show that the real capture is slow."}, "known_error": "A random sample, of 69 levels of 25 defects, was repeated in HSE06 in a cell about twice as large, at one k-point. In gaps over 2 eV the levels moved by 0.3% of the gap on average, the relaxation energies by 1.5% of their mean and the barriers by 5% of theirs. In narrower gaps those were 1.3%, 7% and 27%, the last mostly in a few cases. Cross-sections typically moved under twofold, but at worst by over 10⁵ (in Ge). By the later, fuller set of those repeats, about one in nine distances between the minima, and one in seven Huang–Rhys factors, moved by 10% or more. Searching 26 crossings in all coordinates changed their barriers by about 20% of their mean, and lowered 5 by over 0.1 eV. In a small cell, VASP's HSE06 repeated 172 sums of the two relaxation energies to 0.3% of their mean in the wider gaps, and to 0.5% in the narrower. In one more it ended in another electronic state, and was 55% higher. A barrier that rests on an extended curve is rough. Searching 61 defects again, with three times the random moves, found a lower state at 7 of their 183 stable charges (4%).", "definitions": "Q is the mass-weighted distance along the straight line from the higher charge's minimum (x = 0) to the lower's (x = 1). A charge's relaxation energy is its energy at the other's structure above its own minimum. Its phonon energy is from the cell's curvature along Q about that minimum, and its Huang–Rhys factor counts the phonons in its relaxation. A barrier on the curves is the least classical energy at which the two states meet, with the carrier at its band's edge. Tunnelling or a crossing off the line can make a real activation energy far lower, and a repulsive centre's field adds to it. Marcus's is (released − λ)²/4λ, for the mean relaxation energy λ, where the two are within twofold. A capture is inverted if it releases more than the final charge's relaxation energy. Light's energies are vertical ones, between the level and that band's edge. They're given where they lie in the gap and both charges keep the carrier on the defect, and don't show that it glows. A width is at half height, for a Gaussian. It takes one vibration along the line for all those in the cell, and so is narrower than they would give wherever soft and stiff ones both take part. A cross-section is for direct capture by many phonons alone, into one final structure, and is the coefficient over √(3kT/m), with the density-of-states mass. It leaves out capture through excited or hydrogen-like states, other vibrations, Auger capture and light, so a real one can be far larger. The carrier is taken to be in its band, though many oxides trap holes by themselves. A host's atom between the sites, with an empty site beside it, has sometimes just swung aside by about 1 Å, with its bonds whole. A small v is a vacancy.", "notes_with_values_in_HSE06_unless_they_name_another_method": ["Some of these results are doubtful; see the notes after them."], "band_gap_eV": {"HSE06": 7.82, "DD-r²SCAN": 10.58, "HISS": 8.97, "r²SCAN": 6.61}, "level_above_valence_band_eV": {"HSE06": 0.91, "DD-r²SCAN": 2.5, "HISS": 1.5, "r²SCAN": 0.15}, "distance_between_the_minima_u½Å": {"HSE06": 2.78, "DD-r²SCAN": 2.62, "HISS": 2.67, "r²SCAN": 2.65}, "longest_move_of_an_atom_Å": {"HSE06": 0.31, "DD-r²SCAN": 0.28, "HISS": 0.29, "r²SCAN": 0.29}, "part_of_each_relaxation_energy_from_ions_beyond_the_cell_eV": 0.33, "states": [{"charge": 2, "net_spin_μB": 1, "structure_in_HSE06": "One S lies 0.84 Å from a 2-fold site of O, with 1 O at 1.67 Å and 1 Si at 2.36 Å. One Al lies between the sites, with 4 O at 1.67 to 1.98 Å. A 4-fold site of Si is empty, 1.51 Å from the S and 1.43 Å from the Al. Those two atoms are 2.86 Å apart.", "relaxation_is_a_rough_one_from_an_extended_curve_in": "r²SCAN", "relaxation_energy_eV": {"HSE06": 1.19, "DD-r²SCAN": 1.32, "HISS": 1.3, "r²SCAN": 1.01}, "phonon_energy_meV": {"HSE06": 32, "DD-r²SCAN": 35, "HISS": 35, "r²SCAN": 31}, "Huang_Rhys_factor": {"HSE06": 29.0, "DD-r²SCAN": 31.0, "HISS": 31.0, "r²SCAN": 24.0}}, {"charge": 1, "net_spin_μB": 0, "structure_in_HSE06": "One S lies 0.75 Å from a 2-fold site of O, with 1 O at 1.77 Å and 1 Si at 2.19 Å. One Al lies between the sites, with 4 O at 1.68 to 1.96 Å. A 4-fold site of Si is empty, 1.60 Å from the S and 1.36 Å from the Al. Those two atoms are 2.89 Å apart.", "relaxation_energy_eV": {"HSE06": 1.43, "DD-r²SCAN": 1.47, "HISS": 1.47, "r²SCAN": 1.32}, "phonon_energy_meV": {"HSE06": 34, "DD-r²SCAN": 37, "HISS": 36, "r²SCAN": 33}, "Huang_Rhys_factor": {"HSE06": 35.0, "DD-r²SCAN": 33.0, "HISS": 34.0, "r²SCAN": 32.0}}], "electron_capture": {"reaction": "Al_Si–S_O(+2) + e⁻ → Al_Si–S_O(+1)", "centre": "attractive", "energy_released_eV": {"HSE06": 6.92, "DD-r²SCAN": 8.08, "HISS": 7.48, "r²SCAN": 6.45}, "barrier_rests_on_an_extended_curve_in": "r²SCAN", "barrier_on_the_curves_eV": {"HSE06": "over 2.5", "DD-r²SCAN": "over 2.5", "HISS": "over 2.5", "r²SCAN": "over 2.5"}, "Marcus's_barrier_eV": {"HSE06": "over 2.5", "DD-r²SCAN": "over 2.5", "HISS": "over 2.5", "r²SCAN": "over 2.5"}, "emitted_light_eV": {"HSE06": 5.49, "DD-r²SCAN": 6.61, "HISS": 6.01, "r²SCAN": 5.13}, "its_width_at_0_K_eV": {"HSE06": 0.69, "DD-r²SCAN": 0.69, "HISS": 0.69, "r²SCAN": 0.67}, "absorbed_light_that_frees_the_carrier_eV": {"DD-r²SCAN": 9.4, "HISS": 8.77}, "doubts_on_the_cross_section": "In HSE06 the capture releases over three times its relaxation energy, where one vibration gives far too little, and other routes usually take over. An attractive centre often captures much faster through its hydrogen-like states.", "direct_multiphonon_cross_section_at_300_K_cm²": {"HSE06": "under 1e-24", "DD-r²SCAN": "under 1e-24", "HISS": "under 1e-24", "r²SCAN": "under 1e-24"}, "in_HSE06": {"coupling_eV_per_u½Å": 0.023, "coupling_taken_at": "Al_Si–S_O(+1)", "Sommerfeld_factor_at_300_K": 51.0}}, "hole_capture": {"reaction": "Al_Si–S_O(+1) + h⁺ → Al_Si–S_O(+2)", "centre": "repulsive", "energy_released_eV": {"HSE06": 0.91, "DD-r²SCAN": 2.5, "HISS": 1.5, "r²SCAN": 0.15}, "barrier_on_the_curves_eV": {"HSE06": 0.02, "HISS": 0.01}, "Marcus's_barrier_eV": {"HSE06": 0.03, "DD-r²SCAN": 0.22, "HISS": 0.0, "r²SCAN": 0.22}, "emitted_light_eV": {"DD-r²SCAN": 1.18, "HISS": 0.2}, "its_width_at_0_K_eV": {"DD-r²SCAN": 0.63}, "absorbed_light_that_frees_the_carrier_eV": {"HSE06": 2.34, "DD-r²SCAN": 3.97, "HISS": 2.96, "r²SCAN": 1.47}, "doubts_on_the_cross_section": "A point charge overstates the repulsion of so heavy or weakly screened a carrier.", "direct_multiphonon_cross_section_at_300_K_cm²": {"HSE06": 3e-24, "DD-r²SCAN": "under 1e-24", "HISS": 4e-24, "r²SCAN": "under 1e-24"}, "in_HSE06": {"coupling_eV_per_u½Å": 0.02, "coupling_taken_at": "Al_Si–S_O(+2)", "Sommerfeld_factor_at_300_K": 4.2e-10, "coefficient_at_300_K_cm³_per_s": 1.7e-17, "cross_section_cm²": {"150 K": "under 1e-24", "450 K": 5.8e-23}, "its_activation_energy_near_300_K_eV": 0.2}}, "agreement_between_methods": {"the_level_lies": {"in the gap's lower half": "HSE06, DD-r²SCAN, HISS and r²SCAN"}, "the_lower_barrier_on_the_curves_is": {"the hole's": "HSE06, DD-r²SCAN, HISS and r²SCAN"}, "the_electron's_capture_is": {"inverted": "HSE06, DD-r²SCAN, HISS and r²SCAN"}, "the_hole's_capture_is": {"not inverted": "HSE06 and r²SCAN", "inverted": "DD-r²SCAN and HISS"}, "range_of_λ_among_the_hybrids_as_percent_of_its_mean": 6}, "atoms_in_HSE06": {"orbital_that_takes_the_carrier": "By Löwdin's projections at x = 0.5 and one k-point, which can make like atoms differ, it has 72% on S1 (mostly p) and 11% on O3 (mostly p), and 1% on the half of the atoms that is furthest from the defect.", "columns": "atom | place at x = 0, in Å from the defect's middle | move to x = 1, in Å | moments at x = 0 and 1, in μB | Bader charges likewise", "nearest_atoms": ["S1 | -0.54 -0.88 1.02 | -0.10 0.00 0.10 | 0.67 0.00 | 0.52 -0.14", "Al1 | 0.71 0.72 -1.00 | -0.06 -0.10 0.01 | 0.01 0.00 | 2.58 2.58", "O1 | 0.69 0.24 0.92 | 0.03 -0.04 -0.08 | 0.05 0.00 | -1.43 -1.44", "O2 | -0.56 1.80 -0.87 | 0.04 0.02 -0.04 | 0.00 0.00 | -1.67 -1.67", "O3 | 0.15 -0.88 -1.34 | 0.03 0.01 -0.31 | 0.14 0.00 | -1.56 -1.67", "O4 | 2.16 0.91 -2.19 | 0.03 -0.02 0.01 | 0.00 0.00 | -1.71 -1.70", "Si1 | -2.62 -0.05 1.76 | 0.07 0.02 0.01 | 0.02 0.00 | 3.23 3.22", "Si2 | 2.16 -0.09 1.87 | -0.06 0.00 -0.04 | 0.01 0.00 | 3.33 3.34", "O5 | 1.95 -1.60 -3.01 | 0.15 -0.08 -0.05 | 0.01 0.00 | -1.66 -1.67"]}, "curves_in_HSE06": {"columns": "x | Q in u½Å | the cell's energy in eV above its own minimum, of Al_Si–S_O(+2) | of Al_Si–S_O(+1). Brackets mark a point that the curve leaves out, as one charge's electrons are changing their state there or before it, and a dash one that wasn't obtained.", "points": ["-1.46 | -4.07 | 2.620 | 7.754", "-1.11 | -3.09 | 1.424 | 5.523", "-0.76 | -2.10 | 0.622 | 3.671", "-0.39 | -1.08 | 0.155 | 2.201", "0.00 | 0.00 | 0.000 | 1.098", "0.25 | 0.70 | 0.059 | 0.605", "0.50 | 1.39 | 0.228 | 0.265", "0.75 | 2.09 | 0.497 | 0.065", "1.00 | 2.78 | 0.858 | 0.000", "1.37 | 3.80 | (1.513) | 0.138", "1.76 | 4.90 | (2.277) | 0.604", "2.16 | 6.00 | – | 1.410", "2.56 | 7.11 | – | 2.614"]}, "host_crystal": {"primitive_cell_Å": ["4.9192 0.0000 0.0000", "-2.4596 4.2602 0.0000", "0.0000 0.0000 5.4160"], "supercell_matrix": [[-2, 1, 0], [-2, -3, 0], [2, 1, 2]], "nearest_image_Å": 13, "means_over_directions_in_r²SCAN": {"optical_permittivity": 2.4, "static_permittivity": 4.5, "mean_longitudinal_optical_phonon_meV": 124}, "masses_of_one_band_and_valley_in_HSE06": {"electron": {"density_of_states": 0.49, "harmonic_mean": 0.49}, "hole": {"density_of_states": 4.2, "harmonic_mean": 3.0}}}, "notes_on_the_results": {"notes_with_values_in_HSE06_unless_they_name_another_method": ["This Al_Si–S_O(+2) lies 0.72 eV above the lowest that was found at that charge, and so is metastable. The level between the two charges' lowest states is at 1.62 eV from the valence band's edge.", "In Al_Si–S_O(+2), Al has left its site.", "In Al_Si–S_O(+1), Al has left its site.", "A level that involves a strongly relaxed state can depend on the cell. "]}, "run_times": ["HSE06 relaxation and search for lower electronic states in our DFT code, 4 runs (144 atoms): 22 to 32 s each on one H100.", "HSE06 in our DFT code: both charges' relaxations, the points of both curves, and the searches for lower electronic states (144 atoms): 115 s on one H100.", "HSE06 relaxation of the perfect supercell, and band edges in the primitive cell, in our DFT code (144 atoms): 15 s on one H200.", "HSE06 electron–phonon couplings with the band edges in our DFT code (144 atoms): 115 s on one H100.", "DD-r²SCAN in our DFT code: both charges' relaxations, the points of both curves, and the searches for lower electronic states (144 atoms): 193 s on one H100.", "DD-r²SCAN relaxation of the perfect supercell, and band edges in the primitive cell, in our DFT code (144 atoms): 14 s on one H200.", "HISS in our DFT code: both charges' relaxations, the points of both curves, and the searches for lower electronic states (144 atoms): 215 s on one H100.", "HISS relaxation of the perfect supercell, and band edges in the primitive cell, in our DFT code (144 atoms): 24 s on one H200.", "r²SCAN in our DFT code: both charges' relaxations, the points of both curves, and the searches for lower electronic states (144 atoms): 524 s on 32 vCPUs (AMD EPYC 9755).", "r²SCAN relaxation of the perfect supercell, and band edges in the primitive cell, in our DFT code (144 atoms): 10 s on 32 vCPUs (AMD EPYC)."]}